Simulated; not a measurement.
{"formula": "NbPdZn", "space_group": "Cmcm", "property": "orbital make-up of the electronic states", "method": {"name": "r²SCAN, with Löwdin's projections of the states", "program": "our DFT code", "known_error": "In our tests on 61 crystals, our DFT code and VASP agreed within 0.05 eV on a centre and 1 point on a share nine times in ten, but another choice of orbitals often changes a share by 10 to 60% of itself, and typically moves a centre by 0.1 eV, or by 0.3 for an early metal's d and 0.7 for a metal's p."}, "notes": ["Our DFT code projects the states on free atoms' orbitals, made orthogonal by Löwdin's method, and our own script averages over energy, so counts and shares are approximate.", "A shell's centre is the mean energy of the middle 80% of its filled states, over all its element's atoms, and its marks are the means around their 10% and 90% points. Its count includes its share of the bonds, so a formally empty shell has one too.", "In our tests against measurement (in arXiv:1505.05245 and arXiv:2007.11150), r²SCAN put the d states of Zn and Cd 1.6 to 3.2 eV too high.", "Energies are from the Fermi level, and states are counted down to −12 eV, or −17 for Nb 4d and Zn 3d. A shell may have gaps between its marks, so its centre is a mean and needn't be a level. Weight in a distant band can pull a mark far out, and the centre too.", "Densities of states are of both spins, and are converged to about 5%, except beside narrow peaks and in dips. Those at the Fermi level are averaged over about 0.1 eV, so beside a steep edge they take in its tail.", "The rest of the states lies in shells that aren't named, such as most elements' outer s, or in no orbital, as between the atoms. Most metals' empty p shells aren't projected on, so their neighbours' counts and shares take in part of that weight."], "structure": {"cell": {"a": 3.277, "b": 13.354, "c": 4.202}, "sites": [["Nb", "4c", 0, 0.2487, 0.25], ["Pd", "4c", 0, 0.9182, 0.25], ["Zn", "4c", 0, 0.5764, 0.25]], "relaxed_in": "r²SCAN", "starting_structure": "a calculated one from the Alexandria database"}, "values": {"filled_shells": {"Nb 4d": {"electrons_per_atom": 4.4, "centre_eV": -2.32, "lower_mark_eV": -4.8, "upper_mark_eV": -0.6}, "Pd 4d": {"electrons_per_atom": 9.4, "centre_eV": -3.47, "lower_mark_eV": -5.1, "upper_mark_eV": -1.9}, "Zn 3d": {"electrons_per_atom": 10.0, "centre_eV": -7.32, "lower_mark_eV": -7.6, "upper_mark_eV": -6.7}}, "states_at_the_fermi_level_per_eV_per_atom": 0.45, "mean_states_per_eV_per_atom_in_ranges_from_the_fermi_level": {"−1.5 to 0 eV": 0.58, "−0.3 to 0 eV": 0.45, "0 to 0.3 eV": 0.45, "0 to 1.5 eV": 0.55}, "shares_at_the_fermi_level_percent": {"Nb 4d": 53, "Pd 4d": 14, "Zn 3d": 1, "the rest": 32}, "states_at_the_fermi_level_per_eV_per_atom_of_its_element": {"Nb 4d": 0.72, "Pd 4d": 0.2, "Zn 3d": 0.01}}, "ground_state": {"method": "r²SCAN", "program": "our DFT code", "energy_above_hull_meV_per_atom": 67, "magnetic_order": "none"}, "notes_on_the_results": {"notes": ["Within 1.5 eV of the Fermi level the density of states, per eV and atom and averaged over about 0.1 eV, is highest (0.86) at the lower end of that range. Within 1.5 eV of the Fermi level it is lowest (0.34) at the upper end of that range."]}, "run_times": {"this_property": ["Our DFT code, r²SCAN single point with density of states (6 atoms, 1,089 k-points, 7,056-point k-mesh for the density of states): 20 s on 16 vCPUs (AMD EPYC)."]}}